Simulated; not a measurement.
{"formula": "Zr5FeBi3", "space_group": "P-62m", "property": "magnetic moments under pressure", "method": {"name": "r²SCAN, from cells of slightly less and more volume with the shape and atoms relaxed, at 0 K", "program": "dft", "known_error": "In our tests of r²SCAN on three strongly magnetic metals, the net moment's fall with pressure was within 12% of the measured one in two of them, but three times too small in YFe₂, and in 29 crystals whose d ln m/d ln V was 1 or more, another meta-GGA found no magnetic order in half, and typically differed by a factor of two in the rest."}, "notes": ["The values leave out spin–orbit coupling.", "The remaining notes are on the crystal's structure and ground state.", "r²SCAN puts the magnetic metals Cr, Fe and Co too low in energy beside many of their compounds, so one that has been made can seem unstable, most of all where that element is among its competing phases.", "r²SCAN can give a metal moments that are too large, or that the real one lacks, and can choose the wrong order."], "structure": {"cell": {"a": 8.827, "c": 5.878}, "sites": [["Zr", "3f", 0.2423, 0, 0], ["Zr", "3g", 0.7287, 0, 0.5], ["Zr", "4h", "1/3", "2/3", 0.2527], ["Fe", "2e", 0, 0, 0.2748], ["Bi", "3f", 0.6053, 0, 0], ["Bi", "3g", 0.3776, 0, 0.5]], "relaxed_in": "r²SCAN", "starting_structure": "a guess, made by putting other elements into another crystal's structure, and relaxing or resizing it with learned potentials"}, "values": {"log_moment_slope_with_log_volume": 0.84, "hydrostatic_bulk_modulus_GPa": 106}, "ground_state": {"method": "r²SCAN", "program": "dft", "energy_above_hull_meV_per_atom": 3, "magnetic_order": "antiferromagnetic"}, "notes_on_the_results": {"notes": ["With 2% less and more volume (steps of 0.02 in ln V), and the shape and atoms relaxed, in the same magnetic order, the pressure changes by +2.21 and −2.02 GPa, which is a bulk modulus of 106 GPa. Each 1% of volume changes a by 0.34% and c by 0.32%.", "The integral of the spin density's size, which is 0.37 μB per atom, changes by −1.68% when squeezed and by +1.67% when stretched, so d ln m/d ln V is 0.84.", "The remaining notes are on the crystal's structure and ground state.", "The crystal's relaxation began in space group P6_3/mcm with 18 atoms in the primitive cell, and didn't keep that symmetry.", "Against the structure on which the magnetic orders were first compared, the lowest one's relaxation shifts atoms by up to 0.15 Å."]}, "run_times": {"this_property": ["r²SCAN relaxation in a fixed cell, 5 runs (36 atoms, 180 k-points, spin-polarised): from 2.2 min to 6.7 min (both of those: 4 steps) on 16 vCPUs, summing to 23 min."]}}